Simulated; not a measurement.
{"formula": "YFe6Sn6", "space_group": "Immm", "property": "Mössbauer parameters", "of": {"nucleus": "119Sn"}, "method": {"name": "r²SCAN", "program": "dft", "known_error": "In our tests its isomer shifts missed 27 measured ones by 0.12 mm/s on average, and its splittings were typically a quarter off, and too large for tin(II)."}, "notes": ["The parameters are for atoms at rest. Velocities are for the γ ray of 23.87 keV. The splitting has the sign of eQVzz, for the excited level's tabulated quadrupole moment Q of −132 mb (Stone, IAEA, INDC(NDS)-0833, 2021). A site's number counts its element's sites in the structure's order.", "The hyperfine field rests on the calculated magnetic order, leaves out its orbital and dipolar parts, and isn't given as a value. At Sb in Pd₂MnSb it was 15% too large (Phys. Rev. C 13, OSTI 7362589).", "The isomer shift is against CaSnO₃ or SnO₂, from the density at the nucleus by a straight line that is fitted to the measured shifts of 27 sites. How well it ranks similar crystals hasn't been tested.", "Spin–orbit coupling is left out, which can move the gradients at and beside Sn. In our tests it moved some heavy elements' by next to nothing, and Bi's in Bi₂Se₃ by over half.", "The gradients are those of the magnetic state, whose order, uneven filling of the orbitals or slight distortion can give a site a gradient or an asymmetry that the structure's symmetry forbids.", "Where the asymmetry is near 1, the signs and Vzz's axis say little.", "The remaining notes are on the crystal's structure and ground state.", "r²SCAN puts the magnetic metals Cr, Fe and Co too low in energy beside many of their compounds, so one that has been made can seem unstable, most of all where that element is among its competing phases. r²SCAN puts grey tin, the reference for Sn, about 0.1 eV per atom too far below white tin, the metal (against the real difference in Mehl et al., arXiv:2010.07168). So a metal's formation energy can be about 0.1 eV too high for each Sn atom, as our fit to measured intermetallics also finds, with a wide scatter. That changes its energy above the hull only where elemental Sn is a competing phase.", "r²SCAN can give a metal moments that are too large, or that the real one lacks, and can choose the wrong order."], "caution": "The crystal's structure or ground state is in some doubt; see the notes after the results.", "values": {"sites": {"Sn1": {"isomer_shift_mm_per_s": 1.83, "quadrupole_splitting_mm_per_s": 0.37, "Vzz_1e21_V_per_m2": -4.46, "asymmetry": 0.08, "Vzz_axis": "along b (along its bonds to Sn and Y)", "contact_hyperfine_field_T": null}, "Sn2": {"isomer_shift_mm_per_s": 1.61, "quadrupole_splitting_mm_per_s": 1.09, "Vzz_1e21_V_per_m2": -13.1, "asymmetry": 0.18, "Vzz_axis": "along b", "contact_hyperfine_field_T": null}, "Sn3": {"isomer_shift_mm_per_s": 1.69, "quadrupole_splitting_mm_per_s": -1.6, "Vzz_1e21_V_per_m2": 17.5, "asymmetry": 0.79, "Vzz_axis": "along c", "contact_hyperfine_field_T": null}, "Sn4": {"isomer_shift_mm_per_s": 1.88, "quadrupole_splitting_mm_per_s": 1.72, "Vzz_1e21_V_per_m2": -20.8, "asymmetry": 0.0, "Vzz_axis": "along b", "contact_hyperfine_field_T": null}, "Sn5": {"isomer_shift_mm_per_s": 1.63, "quadrupole_splitting_mm_per_s": 1.12, "Vzz_1e21_V_per_m2": -13.6, "asymmetry": 0.07, "Vzz_axis": "along b", "contact_hyperfine_field_T": null}, "Sn6": {"isomer_shift_mm_per_s": 1.8, "quadrupole_splitting_mm_per_s": 1.88, "Vzz_1e21_V_per_m2": 19.8, "asymmetry": 0.98, "contact_hyperfine_field_T": null}, "Sn7": {"isomer_shift_mm_per_s": 1.88, "quadrupole_splitting_mm_per_s": 1.79, "Vzz_1e21_V_per_m2": -21.5, "asymmetry": 0.15, "Vzz_axis": "along b", "contact_hyperfine_field_T": null}, "Sn8": {"isomer_shift_mm_per_s": 1.82, "quadrupole_splitting_mm_per_s": 0.38, "Vzz_1e21_V_per_m2": -4.55, "asymmetry": 0.12, "Vzz_axis": "along its bonds to Sn and Y", "contact_hyperfine_field_T": null}}, "mean_isomer_shift_mm_per_s": 1.77}, "structure": {"cell": {"a": 5.421, "b": 8.966, "c": 28.097}, "sites": [["Y", "2a", 0, 0, 0], ["Y", "4j", 0.5, 0, 0.1696], ["Fe", "4h", 0, 0.2539, 0.5], ["Fe", "8k", 0.25, 0.25, 0.25], ["Fe", "8l", 0, 0.2472, 0.1668], ["Fe", "16o", 0.2495, 0.2469, 0.0833], ["Sn", "4g", 0, 0.3361, 0], ["Sn", "4i", 0, 0, 0.1121], ["Sn", "4i", 0, 0, 0.2242], ["Sn", "4i", 0, 0, 0.4448], ["Sn", "4j", 0.5, 0, 0.0563], ["Sn", "4j", 0.5, 0, 0.2807], ["Sn", "4j", 0.5, 0, 0.3904], ["Sn", "8l", 0, 0.1634, 0.3338]], "relaxed_in": "r²SCAN", "starting_structure": "a calculated one from the Materials Project"}, "ground_state": {"method": "r²SCAN", "program": "dft", "energy_above_hull_meV_per_atom": 70, "magnetic_order": "antiferromagnetic", "kind_of_order_is_decided_in_this_method": false}, "notes_on_the_results": {"notes": ["At Sn1 the calculation gives a contact hyperfine field of size 55.2 T.", "At Sn2 the calculation gives a contact hyperfine field of zero.", "At Sn3 the calculation gives a contact hyperfine field of zero.", "At Sn4 the calculation gives a contact hyperfine field of zero.", "At Sn5 the calculation gives a contact hyperfine field of zero.", "At Sn6 the asymmetry is so near 1 that the quadrupole splitting and Vzz have no sign.", "At Sn6 the calculation gives a contact hyperfine field of zero.", "At Sn7 the calculation gives a contact hyperfine field of zero.", "At Sn8 the calculation gives a contact hyperfine field of size 53.4 T.", "By Löwdin's projections, Sn4's valence shell holds 1.49 s and 2.86 p electrons, of which the p orbital along the axis of Vzz holds 1.17 electrons, and the two across it 0.84 each on average; Sn6's valence shell holds 1.44 s and 2.94 p electrons, of which the p orbital along the axis of Vzz holds 0.80 electrons, and the two across it 1.07 each on average; Sn7's valence shell holds 1.49 s and 2.85 p electrons, of which the p orbital along the axis of Vzz holds 1.18 electrons, and the two across it 0.84 each on average. These counts move charge from anions to cations, so they compare only between sites with like neighbours, and to about 0.03 electron. In our tests such counts followed large changes of a gradient, but not always those of about 10%. In a few test crystals an s electron was worth about +3.6 mm/s of shift, and a p electron −0.4.", "The remaining notes are on the crystal's structure and ground state.", "The magnetic order is undecided, since the lowest states are too close to rank with confidence."]}, "run_times": {"this_property": ["r²SCAN single point with electric field gradients (78 atoms, 80 k-points, spin-polarised): 6.9 min on 32 vCPUs (AMD EPYC).", "r²SCAN single point with electric field gradients (78 atoms, 48 k-points, spin-polarised): 17 min on 16 vCPUs (AMD EPYC).", "r²SCAN single point (78 atoms, 100 k-points, spin-polarised): 11 min on 32 vCPUs (AMD EPYC).", "Together these used 14 vCPU-hours."]}}